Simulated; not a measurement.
{"formula": "ThSb", "space_group": "Fm-3m", "property": "optical response and colour of a metal", "method": {"name": "r²SCAN+rVV10", "program": "dft", "known_error": "In our tests on 21 metals, its reflectance near 633 nm missed the measured one by 4 percentage points in the median, but by 19 to 28 in copper, TiN and AuAl₂, and in an earlier test by 38 in VN."}, "notes": ["The spectrum is that of independent particles, without local fields or spin–orbit coupling. The free electrons' damping isn't calculated, but taken as 0.1 eV. The transitions between bands are smeared by 0.1 eV, and their lifetimes, which would smooth peaks and dips, are left out.", "A reflectance is a flat surface's at normal incidence, and the colour is that of its mirror reflection in daylight. They and ε are means over polarisations. The film is free-standing and has that mean ε, and the sunlight is AM1.5G. The sphere is far smaller than the wavelength, and a value for a range is a mean over photon energy. The dip is the lowest clear local minimum from 390 to 750 nm, and its place is only rough.", "The lowest plasmon is taken as the first energy at which ε₁ rises through zero with an ε₂ under 2, or under 5 if that zero is sharp. The strongest peak of energy loss can lie far higher. Over 8 eV ε₁ often grazes zero, so the plasmon can be many eV wide, and another zero could have counted. Its energy hasn't been tested against measurement."], "values": {"unscreened_plasma_energy_of_free_electrons_eV": 4.9, "lowest_plasmon_eV": 11.12, "interband_onset_eV": null, "reflectance_percent": {"450 nm": 39, "550 nm": 30, "633 nm": 25, "650 nm": 24}, "permittivity_at_633_nm": {"ε1": 6.2, "ε2": 4.6}, "dip_in_reflectance": {"wavelength_nm": 690, "reflectance_percent": 23}, "interband_ε2": {"0.5 eV": 10, "0.75 eV": 3.8, "1 eV": 2.6, "1.25 eV": 3.4, "1.5 eV": 4.4, "2 eV": 4.5, "3 eV": 13, "5 eV": 6.6}, "colour_CIELAB": {"L*": 62, "a*": -2, "b*": -11, "C*": 11}, "sunlight_absorbed_by_an_opaque_piece_percent": 56, "daylight_through_a_10_nm_film_percent": 51, "absorption_of_a_small_sphere_in_water_um2_per_um3": {"400 to 700 nm": 9.4, "700 to 1350 nm": 16}, "mean_interband_ε2_from_800_to_2500_nm": 4.1}, "structure": {"cell": {"a": 6.351}, "sites": [["Th", "4a", 0, 0, 0], ["Sb", "4b", 0.5, 0.5, 0.5]], "relaxed_in": "r²SCAN+rVV10", "starting_structure": "a measured one from the Crystallography Open Database"}, "ground_state": {"method": "r²SCAN+rVV10", "program": "dft", "energy_above_hull_meV_per_atom": 0, "magnetic_order": "none"}, "notes_on_the_results": {"notes": ["The mean ε₁ first rises through zero at 1.41 eV, but with an ε₂ of 4.9 that is too damped to count as a plasmon. With such a loss a zero counts only if its width is under a fifth of its energy, and this one's width is 0.57 eV. The lowest zero that is sharp, or has little loss, is the plasmon at 11.12 eV.", "Up to 8 eV, the mean ε₂ of the transitions between bands has local peaks of 14 at 3.2 eV and 17 at 6.0 eV. It is already over 1 at 0.3 eV, the lowest energy that is looked at, so no onset is given. A clear window, in which it stays under 1 just above the plasmon, is looked for only where the plasmon lies under 5 eV.", "Between 0.5 and 5 eV, a small sphere of it in water absorbs with its most prominent peak at 4.76 eV, where its cross-section for each volume is 59 μm² per μm³ and ε is −0.11 + 7.0i. The sphere's plasmon needs ε₁ near −3.5 and a small ε₂."]}, "run_times": {"this_property": ["r²SCAN+rVV10 single point with independent-particle optics (2 atoms, 1,024 k-points, 30 empty bands): 17 s on 4 vCPUs (AMD EPYC)."]}}